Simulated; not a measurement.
{"formula": "CaMg4S5", "space_group": "C2/m", "property": "dielectric response", "method": {"name": "r²SCAN perturbation theory, at 0 K", "program": "dft", "known_error": "In our tests against measurements, in r²SCAN, electronic permittivities of main-group and closed-shell compounds were typically 4% too high (65 crystals), and static ones under 20 were 4% off (85, mostly measured at room temperature)."}, "notes": ["The indices and the reflectance, at normal incidence, hold well below the gap and above the vibrations, and the polarisability is by Clausius and Mossotti's relation. A single permittivity is a mean over directions, and the single index and the reflectance follow from the mean electronic permittivity. The principal indices are listed lowest first, and the birefringence is their spread.", "Tensors have x along a and y in the plane of a and b, and a Born tensor is that of the atom at its site's listed position, with a row for each direction of the field. An element's sites are numbered in the structure's order.", "The listed frequencies are harmonic, at Γ and transverse, with each degenerate set given once. Stability away from Γ wasn't calculated.", "The remaining notes are on the crystal's structure and ground state.", "The gap in r²SCAN is typically 20 to 30% too narrow, by our tests."], "caution": "Some of these results are doubtful; see the notes after them.", "structure": {"cell": {"a": 12.441, "b": 3.749, "c": 9.207, "beta": 119.47}, "sites": [["Ca", "2a", 0, 0, 0], ["Mg", "4i", 0.1991, 0, 0.7941], ["Mg", "4i", 0.4014, 0, 0.5979], ["S", "2c", 0, 0, 0.5], ["S", "4i", 0.2058, 0, 0.3109], ["S", "4i", 0.3936, 0, 0.1095]], "relaxed_in": "r²SCAN", "starting_structure": "a calculated one from the Alexandria database"}, "values": {"static_permittivity": 15.1, "electronic_permittivity": 4.89, "ionic_permittivity": 10.2, "refractive_index": 2.21, "principal_refractive_indices": [2.209, 2.212, 2.215], "birefringence": 0.006, "reflectance_below_the_gap": 0.142, "electronic_polarisability_Å3_per_formula_unit": 25.2, "static_permittivity_tensor": [[14.6, 0, 0.3], [0, 15.1, 0], [0.3, 0, 15.6]], "electronic_permittivity_tensor": [[4.89, 0, 0], [0, 4.88, 0], [0, 0, 4.91]], "born_charges_e": [{"site": "Ca", "mean": 2.33, "tensor": [[2.37, 0, -0.03], [0, 2.25, 0], [-0.04, 0, 2.36]]}, {"site": "Mg1", "mean": 2.32, "tensor": [[2.27, 0, -0.01], [0, 2.34, 0], [-0.01, 0, 2.35]]}, {"site": "Mg2", "mean": 2.33, "tensor": [[2.36, 0, 0.01], [0, 2.34, 0], [0.02, 0, 2.29]]}, {"site": "S1", "mean": -2.34, "tensor": [[-2.33, 0, 0], [0, -2.36, 0], [-0.01, 0, -2.32]]}, {"site": "S2", "mean": -2.33, "tensor": [[-2.34, 0, 0], [0, -2.35, 0], [0, 0, -2.3]]}, {"site": "S3", "mean": -2.31, "tensor": [[-2.31, 0, 0.01], [0, -2.27, 0], [0.02, 0, -2.35]]}], "infrared_active_frequencies_cm-1": [127, 154, 162, 168, 180, 197, 207, 210, 242, 252, 259, 271, 285, 306, 323], "permittivity_that_each_adds": [0.03, 0.01, 0.62, 0.08, 2.2, 0.07, 2.25, 1.79, 0.34, 0.9, 0.68, 0.89, 0.02, 0.26, 0.09], "other_optical_frequencies_cm-1": [146, 165, 176, 185, 194, 211, 225, 258, 273, 288, 305, 326], "highest_polar_longitudinal_frequency_cm-1": 400}, "ground_state": {"method": "r²SCAN", "program": "dft", "energy_above_hull_meV_per_atom": 24, "magnetic_order": "none"}, "notes_on_the_results": {"notes": ["The k-mesh may be coarse for the vibrations. It wasn't refined further, since a small error in their forces would change the static permittivity by under 4%.", "Of the 10.2 that the ions add to the mean permittivity, 2.25 comes from the vibration at 207 cm⁻¹ (kinetic energy 57% S and 41% Mg), 2.20 from that at 180 cm⁻¹ (52% S and 46% Mg) and 1.79 from that at 210 cm⁻¹ (55% S and 44% Mg). The lowest vibration that adds 0.1 or more is at 162 cm⁻¹ (75% S and 21% Mg), and adds 0.62. The polar vibrations' mean frequency, weighted by what each adds and taken over inverse squares, is 208 cm⁻¹.", "The lowest optical vibration's kinetic energy is 43% S, 29% Mg and 28% Ca, and the highest one's 63% S and 37% Mg.", "The structure's symmetry forbids piezoelectricity."]}, "run_times": {"this_property": ["r²SCAN DFPT Γ-point phonons, permittivity and Born charges with their ground state (10 atoms, 54 k-points, further k-points of its own for the field's response): 22 s on 16 vCPUs (AMD EPYC)."]}}